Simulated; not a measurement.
{"formula": "Rb2Sc2TiS6", "space_group": "C2/m", "property": "band gap", "method": {"name": "HSE06, without phonons or spin–orbit coupling, but for the values that name the coupling", "program": "dft", "known_error": "In our tests on 150 semiconductors to which it gave 1 to 4 eV, HSE06 missed the measured gap by 0.3 eV on average, and was up to about 1 eV too narrow in ionic ones."}, "notes": ["Coordinates of k are in the reciprocal axes of the conventional cell."], "values": {"band_gap_eV": 1.96, "gap_type": "indirect", "valence_top_at": "Γ", "conduction_bottom_at": "zone-boundary point k = (0, 1, 0)", "least_direct_gap_eV": 2.26, "least_direct_gap_at": "Γ", "band_gap_with_spin_orbit_eV": 1.93}, "structure": {"cell": {"a": 6.378, "b": 11.01, "c": 8.037, "beta": 105.91}, "sites": [["Rb", "4g", 0, 0.17, 0], ["Sc", "4h", 0, 0.3329, 0.5], ["Ti", "2c", 0, 0, 0.5], ["S", "4i", 0.2578, 0, 0.3207], ["S", "8j", 0.2227, 0.1586, 0.6804]], "relaxed_in": "r²SCAN+rVV10", "starting_structure": "a calculated one from the Alexandria database"}, "ground_state": {"method": "r²SCAN+rVV10", "program": "dft", "energy_above_hull_meV_per_atom": 9, "band_gap_eV": 1.27, "magnetic_order": "none"}, "notes_on_the_results": {"notes": ["The gap with spin–orbit coupling is HSE06's, less the 0.03 eV that the coupling takes from the gap in r²SCAN on this structure."]}, "run_times": {"this_property": ["HSE06 single point with band energies (11 atoms, 63 k-points, bands at 8 k-points): 18 s on 16 vCPUs (Intel Xeon).", "r²SCAN single point, 2 runs (11 atoms): 7 s (36 k-points) and 15 s (180 k-points) on 4 vCPUs (Intel Xeon).", "r²SCAN single point with band energies (11 atoms, 36 k-points, bands at 83 k-points): 7 s on 16 vCPUs (Intel Xeon).", "r²SCAN single point with band energies (11 atoms, 36 k-points, bands at 43 k-points): 13 s on 4 vCPUs (Intel Xeon).", "r²SCAN+SOC single point with band energies (11 atoms, 36 k-points, with a search for the band edges over many further k-points): 12 s on 16 vCPUs (Intel Xeon).", "Together these used 12 vCPU-minutes.", "Of these, the runs added for a study of the band edges with spin–orbit coupling (methods run: r²SCAN, r²SCAN+SOC) used 7.4 vCPU-minutes.", "A calculation may also rest on runs that weren't added for it."]}}